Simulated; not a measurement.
{"formula": "Rb3TaBr2F6", "space_group": "C2/m", "property": "band gap", "method": {"name": "HSE06, without phonons or spin–orbit coupling, but for the values that name the coupling", "program": "dft", "known_error": "We have no test on such crystals, and in our tests on other compounds of early transition metals HSE06 was usually wider than the measured gap, mostly an edge of absorption, by 0.4 to 1.0 eV."}, "notes": ["The change that spin–orbit coupling makes to the gap is from HSE06 made self-consistent with it."], "structure": {"cell": {"a": 16.607, "b": 7.936, "c": 5.262, "beta": 93.53}, "sites": [["Rb", "2a", 0, 0, 0], ["Rb", "4f", 0.25, 0.25, 0.5], ["Ta", "2d", 0, 0.5, 0.5], ["Br", "4i", 0.1975, 0, 0.992], ["F", "4i", 0.3869, 0, 0.5576], ["F", "8j", 0.0187, 0.3265, 0.7463]], "relaxed_in": "r²SCAN", "starting_structure": "a calculated one from the Alexandria database"}, "values": {"band_gap_eV": 4.46, "gap_type": "direct", "valence_top_at": "Γ", "conduction_bottom_at": "Γ", "least_direct_gap_eV": 4.46, "band_gap_with_spin_orbit_eV": 4.26, "least_direct_gap_with_spin_orbit_eV": 4.26}, "ground_state": {"method": "r²SCAN", "program": "dft", "energy_above_hull_meV_per_atom": 63, "band_gap_eV": 3.57, "band_gap_with_spin_orbit_eV": 3.36, "magnetic_order": "none"}, "run_times": {"this_property": ["HSE06 single point with band energies (12 atoms, 18 k-points, bands at 5 k-points): 15 s on 16 vCPUs (Intel Xeon).", "HSE06 single point (12 atoms, 12 k-points): 11 s on 16 vCPUs (Intel Xeon).", "HSE06+SOC single point (12 atoms, 12 k-points): 40 s on 16 vCPUs (Intel Xeon).", "Together these used 18 vCPU-minutes."]}}